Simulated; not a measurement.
{"formula": "KNpO3", "space_group": "Pnma", "property": "magnetic ground state among collinear orders", "method": {"name": "r²SCAN+U (U = 1 eV on Np)", "program": "dft", "known_error": "Our tests don't give its error for the magnetic order of a compound of Np or Pu, and it can choose the wrong order, or give one to a crystal that really has none."}, "notes": ["The moments are spins alone, and a site's is that within a sphere whose radius is about 0.4 of its atom's shortest bond.", "A label such as O1 counts that element's sites, in the structure's order.", "The values with spin–orbit coupling rest on a further run, with no atom moved and the spins started along c. All the others leave it out. A small change in an actinide's spin doesn't show that the coupling matters little.", "The moments on neptunium are the spins alone, without the orbital moment, which opposes the spin and is usually as large or larger. The real moments on neptunium, and their order, may be quite different, or they may vanish.", "With spin–orbit coupling a gap in r²SCAN+U is usually too narrow, so it needn't be nearer the real one than the gap without."], "caution": "Some of these results are doubtful; see the notes after them.", "values": {"magnetic_order": "ferromagnetic", "kind_of_order_is_decided_in_this_method": true, "net_moment_μB_per_formula_unit": 2.0, "magnetisation_T": 0.29, "site_moments_μB": {"Np": 1.75, "O1": -0.06, "O2": -0.08}, "with_spin_orbit": {"sizes_of_spin_moments_μB": {"Np": 1.63}, "net_spin_moment_μB_per_formula_unit": 1.88}, "without_it_on_the_same_k_points": {"sizes_of_spin_moments_μB": {"Np": 1.75}, "net_spin_moment_μB_per_formula_unit": 2.0}, "list_of_orders": [{"order": "parallel spins", "energy_meV_per_magnetic_atom": 0}, {"order": "spins opposed in 1/6 of the Np–Np pairs at 4.30 Å and 1/3 at 6.08 Å", "energy_meV_per_magnetic_atom": 1.2}, {"order": "spins opposed in 1/3 of the Np–Np pairs at 4.30 Å and 2/3 at 6.08 Å", "energy_meV_per_magnetic_atom": 2.5}, {"order": "spins opposed in 1/3 of the Np–Np pairs at 4.30 Å and half at 6.08 Å", "energy_meV_per_magnetic_atom": 4.8}, {"order": "spins opposed in all of the Np–Np pairs at 4.30 Å and none at 6.08 Å", "energy_meV_per_magnetic_atom": 12.0}]}, "structure": {"cell": {"a": 6.083, "b": 8.593, "c": 6.093}, "sites": [["K", "4c", 0.0011, 0.25, 0.4991], ["Np", "4a", 0, 0, 0], ["O", "4c", 0.4989, 0.25, 0.524], ["O", "8d", 0.2364, 0.5135, 0.7693]], "relaxed_in": "r²SCAN+U (U = 1 eV on Np)", "starting_structure": "a calculated one from the Open Quantum Materials Database"}, "ground_state": {"method": "r²SCAN+U", "program": "dft", "energy_above_hull_meV_per_atom": 25}, "notes_on_the_results": {"notes": ["By their coarse meshes of k-points, the list's energies can be several meV off.", "The pairs that O bridges at over 140° are Np–O–Np at 4.30 Å (172 to 174°).", "This is the lowest state found from 18 collinear starts. The list's distances and energies, per Np, are from rougher runs with fewer k-points, on the structure relaxed from parallel spins. With the full k-points, and relaxed only where that promised a gain, the best other state of short period (spins opposed in 1/3 of the pairs at 4.30 Å and 2/3 at 6.08 Å) lies 2.5 meV per Np higher. An order that turns over less often, as with two layers up and two down, or unevenly, as with one spin in four, lies closer to parallel spins, at +1.3 meV per Np with the full k-points, but isn't counted as the best other state. The list leaves out further states, from +5.7 up.", "The electrons with a U may settle in several states, and this is the lowest that a search found in this cell."]}}